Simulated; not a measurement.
{"formula": "Mg8B5N10I", "space_group": "Imma", "property": "electric field gradients and quadrupole couplings", "method": {"name": "r²SCAN", "program": "dft", "known_error": "In our tests on 74 crystals, 83 quadrupole couplings of various elements lay typically 10% from the measured ones, and within 25% four times in five, though small ones can be far off."}, "notes": ["The gradients are for atoms at rest. Vzz is the tensor's principal value of largest size. A coupling is the size of eQVzz/h, for the isotope's tabulated quadrupole moment Q (Stone, IAEA, INDC(NDS)-0833, 2021). A site's number counts its element's sites in the structure's order.", "Spin–orbit coupling is left out, which can move the gradients at and beside I. In our tests it moved some heavy elements' by next to nothing, and Bi's in Bi₂Se₃ by over half.", "The remaining notes are on the crystal's structure and ground state.", "The gap in r²SCAN is typically 20 to 30% too narrow, by our tests."], "structure": {"cell": {"a": 9.347, "b": 13.526, "c": 11.18}, "sites": [["Mg", "8f", 0.2487, 0, 0], ["Mg", "8g", 0.25, 0.0657, 0.25], ["Mg", "8g", 0.25, 0.6452, 0.25], ["Mg", "8i", 0.2039, 0.25, 0.0252], ["B", "4e", 0, 0.25, 0.8463], ["B", "8h", 0, 0.0443, 0.6481], ["B", "8h", 0, 0.1138, 0.0994], ["N", "8i", 0.1425, 0.25, 0.8492], ["N", "16j", 0.1424, 0.0432, 0.65], ["N", "16j", 0.1431, 0.1152, 0.0972], ["I", "4e", 0, 0.25, 0.4031]], "relaxed_in": "r²SCAN", "starting_structure": "a measured one from the Crystallography Open Database"}, "values": {"sites": {"Mg1": {"Vzz_1e21_V_per_m2": -2.09, "asymmetry": 0.3, "isotope": "25Mg", "quadrupole_coupling_size_MHz": 10.0, "highest_NQR_line_MHz": 2.96}, "Mg2": {"Vzz_1e21_V_per_m2": -2.36, "asymmetry": 0.28, "isotope": "25Mg", "quadrupole_coupling_size_MHz": 11.4, "highest_NQR_line_MHz": 3.36}, "Mg3": {"Vzz_1e21_V_per_m2": -1.7, "asymmetry": 0.6, "isotope": "25Mg", "quadrupole_coupling_size_MHz": 8.18, "highest_NQR_line_MHz": 2.31}, "Mg4": {"Vzz_1e21_V_per_m2": 3.24, "asymmetry": 0.31, "isotope": "25Mg", "quadrupole_coupling_size_MHz": 15.6, "highest_NQR_line_MHz": 4.6}, "B1": {"Vzz_1e21_V_per_m2": -3.9, "asymmetry": 0.05, "isotope": "11B", "quadrupole_coupling_size_MHz": 3.83, "highest_NQR_line_MHz": 1.91}, "B2": {"Vzz_1e21_V_per_m2": -3.96, "asymmetry": 0.04, "isotope": "11B", "quadrupole_coupling_size_MHz": 3.88, "highest_NQR_line_MHz": 1.94}, "B3": {"Vzz_1e21_V_per_m2": -3.93, "asymmetry": 0.02, "isotope": "11B", "quadrupole_coupling_size_MHz": 3.86, "highest_NQR_line_MHz": 1.93}, "N1": {"Vzz_1e21_V_per_m2": 0.53, "asymmetry": 0.22, "isotope": "14N", "quadrupole_coupling_size_MHz": 0.26, "highest_NQR_line_MHz": 0.21}, "N2": {"Vzz_1e21_V_per_m2": 0.3, "asymmetry": 0.49, "isotope": "14N", "quadrupole_coupling_size_MHz": 0.147, "highest_NQR_line_MHz": 0.129}, "N3": {"Vzz_1e21_V_per_m2": 0.58, "asymmetry": 0.3, "isotope": "14N", "quadrupole_coupling_size_MHz": 0.288, "highest_NQR_line_MHz": 0.237}, "I": {"Vzz_1e21_V_per_m2": 21.8, "asymmetry": 0.35, "Vzz_axis": "along a", "isotope": "127I", "quadrupole_coupling_size_MHz": 363, "highest_NQR_line_MHz": 106}}}, "ground_state": {"method": "r²SCAN", "program": "dft", "energy_above_hull_meV_per_atom": 13, "magnetic_order": "none"}, "notes_on_the_results": {"notes": ["By Löwdin's projections, I's p orbital along the axis of Vzz holds 1.83 electrons, and the two across it 1.93 each on average. These counts move charge from anions to cations, so they compare only between sites with like neighbours, and to about 0.03 electron. In our tests an imbalance of under 0.2 electron followed the gradient poorly."]}, "run_times": {"this_property": ["r²SCAN single point with electric field gradients (48 atoms, 72 k-points): 18 s on 16 vCPUs (AMD EPYC).", "r²SCAN single point (48 atoms, 72 k-points): 27 s on 16 vCPUs (AMD EPYC).", "Together these used 12 vCPU-minutes."]}}